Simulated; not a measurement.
{"formula": "SrZnSn2", "space_group": "P2_1/m", "property": "plasma frequency and Fermi velocity", "method": {"name": "r²SCAN", "program": "The DFT code and BoltzTraP2 26.3.1", "known_error": "In our tests on 28 metals, its plasma frequencies missed the measured ones by 13% in the median and were mostly too high, most of all in the magnets Fe and FeSn, at 1.7 and 2.6 times the measured."}, "notes": ["BoltzTraP2 interpolated the bands from 15036 irreducible k-points. The sums over the Fermi surface are at 300 K, without spin–orbit coupling. The plasma frequency is Drude's, unscreened. All electrons are taken to have one mean free path λ, which isn't calculated. Correlations that make electrons heavier are left out."], "values": {"plasma_frequency_eV": 4.49, "rms_fermi_velocity_1e5_m_per_s": 9.49, "resistivity_times_mean_free_path_1e-16_ohm_m2": 25.1, "lowest_plasma_frequency_eV": 2.54, "highest_plasma_frequency_eV": 5.46, "resistivity_times_mean_free_path_along_best_axis_1e-16_ohm_m2": 18.9, "resistivity_times_mean_free_path_along_worst_axis_1e-16_ohm_m2": 53.4}, "structure": {"cell": {"a": 4.98, "b": 4.545, "c": 9.962, "beta": 104.06}, "sites": [["Sr", "2e", 0.1331, 0.25, 0.212], ["Zn", "2e", 0.3426, 0.25, 0.6549], ["Sn", "2e", 0.3732, 0.25, 0.922], ["Sn", "2e", 0.7615, 0.25, 0.5046]], "relaxed_in": "r²SCAN", "starting_structure": "a calculated one from the Alexandria database"}, "ground_state": {"method": "r²SCAN", "program": "dft", "energy_above_hull_meV_per_atom": 14, "magnetic_order": "none"}, "notes_on_the_results": {"notes": ["The plasma frequency is 5.46 eV along a, 4.93 along b and 2.54 normal to the ab plane, with a root mean square of 4.49. On their own k-mesh, these sums have 0.23 states per eV and atom at the Fermi level.", "The resistivity times λ is 18.9 × 10⁻¹⁶ Ω m² along a, 20.9 along b and 53.4 normal to the ab plane, with a harmonic mean of 25.1."]}, "run_times": {"this_property": ["r²SCAN single point with band energies, 16 runs (8 atoms, 224 k-points): from 15 s (bands at 102 k-points) to 70 s (bands at 3,007 k-points) on 16 vCPUs, summing to 11 min.", "BoltzTraP2, band interpolation and Boltzmann transport, 4 runs (8 atoms, 5 bands): from 8 s (102 irreducible k-points) to 25 s (1,944 irreducible k-points) on 4 vCPUs (AMD EPYC), summing to 54 s.", "BoltzTraP2, band interpolation and Boltzmann transport, 2 runs (8 atoms, 5 bands): 1.9 min (5,412 irreducible k-points) and 15 min (15,036 irreducible k-points) on 32 vCPUs.", "Together these used 12 vCPU-hours."]}}